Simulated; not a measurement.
{"fragment": "N(CH3)3", "formula": "C3H9N", "face": "Al₃Ti(110)", "about": "Part of a network of reactions for the thermal atomic layer deposition of Al3Ti on itself. The slab was cut from the crystal at rev-vdW-DF2's lattice (a = 3.833, c = 8.610 Å), and is 8.1 Å thick, with its lowest 57% of atoms held and Al outermost. In rev-vdW-DF2 it had the lowest surface energy of 23 endings of 9 low-index faces that aren't polar, each in its smallest cell, at chemical potentials midway between those of the film's equilibria with its two neighbouring solids. In rev-vdW-DF2's tests of this slab with Cl, CO and an adatom, a finer k-mesh than the energies' moved an energy of adsorption by up to 0.03 eV (1.9%), a wider cell (where the site was the same) by 0.007 eV (0.5%), and more held layers by 0.07 eV (4.5%), where the percentages are of those energies' mean size.", "method": "Plane-wave PAW DFT. rev-vdW-DF2 made the structures and vibrations, from starts that learned potentials proposed, and r²SCAN+rVV10, optB88-vdW and RPBE are single points on those structures. optB88-vdW is close kin to rev-vdW-DF2, so their agreement shows little, and RPBE has no dispersion, so it binds large fragments too weakly. A star marks what is adsorbed. Each fragment is alone in its cell on a clean face, where a film that grows is crowded and rough. Energies are electronic, with no zero-point energy unless they say so. The slab is Al66Ti18, with its lowest 48 atoms held, in a cell of 1.40 nm² by 25 Å, with a dipole correction. Its k-mesh is 2×2 shifted for structures and 3×3 shifted for energies, which are extrapolated from a Gaussian smearing of 0.2 eV. Each energy had a search for lower electronic states. rev-vdW-DF2's also tested for a magnet, and the other methods have spin only where it found one. Free molecules and solids were relaxed in rev-vdW-DF2 too, in cells and meshes of their own, and each method has one cutoff for them and the slab. Atoms count as bonded within 1.22 times the sum of their covalent radii plus 0.1 Å, and hollows of different stacking aren't told apart. Wavenumbers are with the slab held still, so by the reduced mass the stretch of a bond to one of its atoms is too low, by up to about half where that atom is much the lighter.", "search": "The learned potential PET-MAD relaxed 112 starts, which were made by docking it at random sites. It then tried 64 changes to the lowest. Another learned potential relaxed 144 more starts. DFT relaxed 3 of the proposed structures.", "known_errors": ["Against 9 binding energies of H, O and small molecules on Ru, Rh and Ir, derived from measurements, the mean absolute error was 0.33 eV (29% of the mean size) in rev-vdW-DF2, 0.49 (43%) in r²SCAN+rVV10, 0.33 (29%) in optB88-vdW and 0.29 (25%) in RPBE. In rev-vdW-DF2, all of them were too strong. RPBE's error is mostly that of NH₃ and two alkanes, which it binds too weakly or not at all. In rev-vdW-DF2, 7 differences between them of over 0.2 eV (0.61 on average) were 25% off, and 100% had the right sign. So rev-vdW-DF2 missed our pass mark (0.2 eV and 25%, with differences under 50% off and 85% right in sign). Trends between faces are barely tested. No measured case had a halogen, a precursor or a large ligand, or was on Mo or a compound.", "A random 75 early fragments were searched again, about three times as hard and from another seed. In rev-vdW-DF2 that found a state over 0.1 eV lower (3% of a mean formation energy) in 6 of them, by at most 0.8 eV. The larger ones among them had had about 50 to 65 starts on PET-MAD, where later ones have 112."], "adsorption_energy_eV": {"reaction": "N(CH3)3(g) → N(CH3)3*", "rev-vdW-DF2": -1.04, "r²SCAN+rVV10": -1.13, "optB88-vdW": -1.1, "RPBE": -0.27, "range": "0.86 eV, 97% of their mean size (0.09 eV without RPBE)", "signs": "agree"}, "formation_energy_eV": {"reaction": "3 CH4(g) + NH3(g) → N(CH3)3* + 3 H2(g)", "rev-vdW-DF2": 1.58, "r²SCAN+rVV10": 1.83, "optB88-vdW": 1.52, "RPBE": 2.9, "range": "1.38 eV, 70% of their mean size (0.31 eV without RPBE)", "signs": "agree"}, "desorption": {"about": "Whole, by detailed balance with an ideal gas, assuming that every collision sticks with no barrier, on 15 sites a nm². It may react sooner. The adsorbate's atoms vibrate harmonically on a rigid slab, with imaginary modes and those under 50 cm⁻¹ raised to that, which understates the entropy of what is loosely bound.", "°C": [200, 300, 400], "rev-vdW-DF2_zero_point_change_on_adsorbing_eV": 0.07, "free_energy_of_adsorption_at_10_Pa_eV": {"rev-vdW-DF2": [0.24, 0.49, 0.73], "r²SCAN+rVV10": [0.15, 0.4, 0.65], "optB88-vdW": [0.18, 0.43, 0.68]}, "log10_rate_constant_per_s": {"rev-vdW-DF2": [6.6, 8.3, 9.4], "r²SCAN+rVV10": [5.7, 7.5, 8.8], "optB88-vdW": [6.0, 7.8, 9.0], "range": [0.9, 0.8, 0.6]}, "unbound_at_this_structure_or_too_weakly_bound_for_a_rate_in": ["RPBE"]}, "in_rev-vdW-DF2": {"bonded": "N to 1 Al", "bonds_to_the_slab_Å": {"N5–Al(s)": [2.19]}, "own_bonds_Å": {"C1–N5": 1.48, "N5–C6": 1.48, "N5–C10": 1.48}, "bader_charge_e": -0.11, "bader_charges_e": {"C1": 0.28, "N5": -1.11, "C6": 0.28, "C10": 0.28}, "work_function_eV": {"clean": 4.3, "with_it": 3.49}, "largest_move_of_a_slab_atom_Å": 0.18, "wavenumbers_cm-1": "42 60 79 150 192 214 258 293 320 413 417 469 797 982 983 1028 1074 1077 1198 1224 1226 1382 1387 1418 1419 1423 1426 1446 1447 1452 2906 2911 2915 2983 2984 2996 3015 3022 3025", "structure_Å": "C1 0.00 0.00 2.88; H2 0.95 0.37 2.47; H3 -0.80 0.67 2.54; H4 0.04 0.00 3.98; N5 -0.26 -1.37 2.37; C6 -1.55 -1.86 2.91; H7 -1.49 -1.91 4.01; H8 -1.76 -2.85 2.50; H9 -2.35 -1.17 2.63; C10 0.81 -2.28 2.83; H11 0.65 -3.28 2.40; H12 0.82 -2.34 3.93; H13 1.79 -1.91 2.49; Al(s) -0.28 -1.29 0.18"}, "run_times": ["a search for a fragment's poses with the learned potential PET-MAD (97 atoms): 396 s on 16 vCPUs (AMD EPYC).", "relaxations with a learned potential, and not DFT (97 atoms): 16 s on one shared H100.", "rev-vdW-DF2 relaxation of a slab, 4 runs (84 to 97 atoms): 22 to 162 s each on 16 vCPUs (AMD EPYC, Intel Xeon).", "rev-vdW-DF2 single point on a slab, with a search for lower electronic states, 3 runs (84 to 97 atoms): 16 to 671 s each on 16 vCPUs (AMD EPYC, Intel Xeon).", "r²SCAN+rVV10 single point on a slab, with a search for lower electronic states, 2 runs (84 to 97 atoms): 87 to 322 s each on 16 vCPUs (AMD EPYC, Intel Xeon).", "optB88-vdW single point on a slab, with a search for lower electronic states, 2 runs (84 to 97 atoms): 23 to 69 s each on 16 vCPUs (AMD EPYC).", "RPBE single point on a slab, with a search for lower electronic states, 2 runs (84 to 97 atoms): 21 to 91 s each on 16 vCPUs (AMD EPYC, Intel Xeon).", "rev-vdW-DF2 force constants of an adsorbate by finite differences in the DFT code, 3 runs (97 atoms): 268 to 359 s each on 16 vCPUs (AMD EPYC)."]}